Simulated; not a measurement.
{"formula": "GaSb", "space_group": "P6_3mc", "property": "Bader charges", "method": {"name": "r²SCAN+rVV10, with Bader's analysis of the density", "program": "our DFT code", "known_error": "In our tests on over 100 crystals, our DFT code's and VASP's mean charges of an element differed by 0.01 e in the median, and by about 0.3 e at most, in perchlorates, where our DFT code's match a calculation with all the electrons."}, "notes": ["A Bader charge is not an oxidation state: in a salt it's usually smaller, and in an alloy it also counts how the atoms share the space.", "Our own script averages the atoms' charges, and gives any maximum of the density on a bond between two like atoms of a non-metal or metalloid to those atoms.", "The values leave out spin–orbit coupling.", "The remaining notes are on the crystal's structure and ground state.", "The ground state's two gaps alone don't show whether spin–orbit coupling has inverted the bands.", "With spin–orbit coupling a gap in r²SCAN+rVV10 is usually too narrow, unless the bands are inverted, so it needn't be nearer the real one than the gap without."], "caution": "The crystal's structure or ground state is in some doubt; see the notes after the results.", "structure": {"cell": {"a": 4.301, "c": 7.094}, "sites": [["Ga", "2b", "1/3", "2/3", 0], ["Sb", "2b", "1/3", "2/3", 0.3737]], "relaxed_in": "r²SCAN+rVV10", "starting_structure": "a calculated one from the Materials Project"}, "values": {"mean_charges_e": {"Ga": 0.38, "Sb": -0.38}, "mean_basin_volumes_Å3": {"Ga": 20.5, "Sb": 36.3}}, "ground_state": {"method": "r²SCAN+rVV10", "program": "our DFT code", "energy_above_hull_meV_per_atom": 12, "magnetic_order": "none"}, "notes_on_the_results": {"notes": ["The remaining notes are on the crystal's structure and ground state.", "The crystal lies 12 meV per atom above another structure of this formula, one from the Materials Project in space group F-43m.", "In r²SCAN+rVV10, a gap as narrow as this crystal's is often half the real one, or less."]}, "run_times": {"this_property": ["Our DFT code, r²SCAN+rVV10 single point with Bader charges (4 atoms, 486 k-points): 19 s on 4 vCPUs (Intel Xeon)."]}}